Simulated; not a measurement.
{"formula": "LiBiHgF6", "space_group": "P-31c", "property": "refractive index and optical absorption", "method": {"name": "r²SCAN by independent particles, moved to HSE06's gap, without excitons, local fields, phonons or spin–orbit coupling", "program": "dft", "known_error": "In our tests on 54 crystals with direct gaps over 1.2 eV, it missed the refractive index measured below the gap by 3% on average, while Abbe numbers were about a quarter too high, and absorption near the edge was often only half the measured."}, "notes": ["If p, d or f levels of Bi and Hg form a band edge, spin–orbit coupling mixes them, which can brighten a weak or forbidden transition, though not one that parity forbids.", "The onsets share the error of HSE06's gap. In our tests on 56 compounds of Tl, Pb or Bi, HSE06 without spin–orbit coupling missed the measured gap by 0.5 eV on average, and was usually too wide.", "The remaining notes are on the crystal's structure and ground state.", "Without spin–orbit coupling, the gap in r²SCAN of a compound of Pb, Bi or Po can be far wider than the real one, as it is in PbTe and Bi₂Te₃.", "With spin–orbit coupling a gap in r²SCAN is usually too narrow, so it needn't be nearer the real one than the gap without."], "caution": "Some of these results are doubtful; see the notes after them.", "structure": {"cell": {"a": 5.522, "c": 9.892}, "sites": [["Li", "2c", "1/3", "2/3", 0.25], ["Bi", "2b", 0, 0, 0], ["Hg", "2d", "2/3", "1/3", 0.25], ["F", "12i", 0.0359, 0.3537, 0.1327]], "relaxed_in": "r²SCAN", "starting_structure": "a calculated one from the Alexandria database"}, "values": {"refractive_index_at_long_wavelengths": 1.7, "electronic_permittivity": 2.87, "refractive_index_at_589_nm": 1.73, "refractive_index_at_589_nm_by_polarisation": {"across c": 1.73, "along c": 1.72}, "birefringence_at_long_wavelengths": 0.014, "birefringence_at_589_nm": 0.013, "abbe_number": 31, "onset_of_direct_absorption_at_1_per_μm_eV": 4.77, "onset_above_band_gap_eV": 0.48, "onset_of_direct_absorption_at_10_per_μm_eV": 4.85, "direct_absorption_at_589_nm_per_μm": 0, "efficiency_of_an_ideal_solar_cell_0.5_μm_thick_by_direct_absorption_percent": 0.0}, "ground_state": {"method": "r²SCAN", "program": "dft", "energy_above_hull_meV_per_atom": 64, "magnetic_order": "none"}, "notes_on_the_results": {"notes": ["Every transition is moved up by 1.05 eV, which makes the least direct gap 4.77 eV, as in HSE06. The band gap in HSE06 is 4.29 eV, and without phonons nothing is absorbed between the two.", "The transition across r²SCAN's least direct gap, at M, is weak: its Kane energy 2|p|²/m is 0.07 eV, as a mean over polarisations (0.06 across c and 0.07 along c). The first transition at that point whose mean Kane energy is 1 eV or more lies 0.15 eV higher. But absorption is strong just above that gap, so the transition across the least direct gap doesn't describe the edge.", "The polarisations' onsets lie close together: their spread, from where one reaches 1 per μm to where all do, is 0.04 eV.", "Up to 12 eV, the mean ε₂, smoothed by 0.1 eV, has peaks of 2.2 at 5.0 eV, 0.77 at 6.0 eV, 4.8 at 7.5 eV and 2.6 at 10.2 eV.", "Spin–orbit coupling, which is left out, narrows the least direct gap by 0.26 eV, and may move the onsets by as much."]}, "run_times": {"this_property": ["HSE06 single point with band energies (18 atoms, 32 k-points, bands at 2 k-points): 30 s on 16 vCPUs (Intel Xeon).", "r²SCAN single point with independent-particle optics (18 atoms, 75 k-points, 136 bands, k·p interpolation between the k-points): 99 s on 4 vCPUs (Intel Xeon).", "r²SCAN single point with independent-particle optics (18 atoms, 75 k-points, 1 k-point for the optics, 32 empty bands): 31 s on 4 vCPUs (Intel Xeon).", "Together these used 17 vCPU-minutes."]}}